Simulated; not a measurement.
{"formula": "BiAsS3", "space_group": "Pnma", "property": "lattice thermal conductivity", "of": {"temperature_K": 600}, "method": {"name": "the phonons' Boltzmann equation with three-phonon, four-phonon and isotope scattering, and wave-like tunnelling between branches, on forces from r²SCAN+rVV10", "program": "The DFT code, phono3py 4.13 and FourPhonon 1.3, with our own scripts for the force constants", "known_error": "In our tests near 300 K, some in PBEsol, crystals that were too anharmonic for this method or had imaginary modes came out at 0.3 to 4 times the measured value."}, "notes": ["Bi and As are ordered here on sites with like surroundings, over which a real sample may mix them at random. The conductivity is the ordered model's. Scattering by disorder is left out, so the disordered alloy's may be several times lower, above all where it mixes unlike masses.", "Wavevectors q are in the reciprocal axes of the conventional cell.", "The vibrations are calculated without spin–orbit coupling, which can shift them with such heavy atoms.", "The remaining notes are on the crystal's structure and ground state.", "With spin–orbit coupling a gap in r²SCAN+rVV10 is usually too narrow, so it needn't be nearer the real one than the gap without."], "caution": "Some of these results are doubtful; see the notes after them.", "structure": {"cell": {"a": 9.406, "b": 3.783, "c": 13.197}, "sites": [["Bi", "4c", 0.0041, 0.25, 0.1391], ["As", "4c", 0.1549, 0.25, 0.5696], ["S", "4c", 0.1611, 0.25, 0.973], ["S", "4c", 0.3028, 0.25, 0.7099], ["S", "4c", 0.4859, 0.25, 0.1263]], "relaxed_in": "r²SCAN+rVV10", "starting_structure": "a calculated one from the Alexandria database"}, "values": {"conductivity_W_per_m_K": null}, "ground_state": {"method": "r²SCAN+rVV10", "program": "dft", "energy_above_hull_meV_per_atom": 49, "magnetic_order": "none"}, "notes_on_the_results": {"notes": ["The conductivity isn't settled, since at 600 K the calculated widths of its phonons are on average 27.7% of their frequencies, counting none as over 100%, and we trust this perturbation theory only up to 8%. The fitted force constants give no imaginary phonon.", "Much of the heat would pass by tunnelling between modes, which this method overestimates in a crystal of weakly bound layers, chains or molecules. The solution itself came to 0.72 W/(m K), as a mean over directions. That and the figures below may be far off, and count as no values. In our tests, crystals that were too anharmonic mostly came out at 0.4 to 0.9 times their measured conductivities, but CuI at 4 times. The force constants were fitted to the forces in 70 randomly displaced supercells, with Born charges found by perturbation theory with r²SCAN.", "By direction, the solution came to 0.57 W/(m K) along a, 1.20 along b and 0.41 along c. The lowest isn't settled, since much of it is tunnelling between modes, which this method overestimates across weakly bound layers or chains. The middle principal value, 0.57, may be too high, since 75% of it is tunnelling between modes, which this method overestimates across weakly bound chains or molecules.", "The heat capacity is 1.73 MJ/(m³ K). In displacements as large as classical thermal motion's, the cubic forces are 26% of the harmonic ones. The strongest bonds set that figure, which says little of a loosely held atom. Over all the modes, most of which carry little heat, the phonons' widths are on average 27.7% of their frequencies. Four-phonon collisions make 25% of the scattering of those that carry the heat.", "Half of the heat is carried by phonons below 29 cm⁻¹, and nine tenths below 161, in a spectrum that reaches 338. Half is carried by free paths of over 3.4 nm, in modes that hold 1.3% of the heat capacity. Half is carried by phonons that are faster than 1.6 km/s, and half by those that live longer than 2.0 ps. These medians follow whichever modes still carry the heat, so more scattering can raise them.", "By frequency, in steps of 25 cm⁻¹ from zero, the shares of the heat are 38, 29, 6, 6, 5, 5, 2, 2 and 3%, with 4% above 225. By branch, counted from the lowest at each wavevector, the first 6 carry 20, 14, 10, 9, 10 and 3%, and the other 54 together 34%.", "These are the 8 modes with the largest shares of the heat on this mesh of 375 wavevectors, each with its number of equivalent wavevectors, its frequency, speed and lifetime, and their joint share: branch 3 at q = (0, 0, 1/5), ×2, 15 cm⁻¹, 2.7 km/s, 14 ps, 2.7%; branch 2 at q = (0, 1/15, 0), ×2, 13 cm⁻¹, 2.3 km/s, 16 ps, 2.6%; branch 1 at q = (0, 1/15, 1/5), ×4, 13 cm⁻¹, 2.1 km/s, 10 ps, 2.4%; branch 5 at q = (1/5, 1/15, 1/5), ×8, 29 cm⁻¹, 2.5 km/s, 3.4 ps, 2.3%; branch 4 at q = (0, 1/15, 1/5), ×4, 26 cm⁻¹, 3.3 km/s, 3.7 ps, 2.1%; branch 1 at q = (0, 1/15, 0), ×2, 9 cm⁻¹, 1.5 km/s, 28 ps, 2.1%; branch 2 at q = (1/5, 0, 0), ×2, 13 cm⁻¹, 1.8 km/s, 14 ps, 1.8%; branch 4 at q = (0, 1/15, 0), ×2, 24 cm⁻¹, 3.8 km/s, 3.5 ps, 1.6%. The modes nearest Γ also stand for the longer waves that the mesh misses, so their shares, and those of the lowest frequencies, depend on the mesh. The four-phonon rates are sampled at random, so the lifetime and share of a mode that is scattered mostly that way can be far off.", "It would be 15% higher without four-phonon scattering, the same with one isotope of each element, and the same by relaxation times, which treat every collision as resisting the flow. Tunnelling between modes gives 63% of it, or 0.46 W/(m K), which is left out of the shares of the heat above. Our own correction for the longest sound waves, which phono3py's mesh samples poorly, gives 4% of the conductivity. In grains of 100 nm, whose walls scatter every phonon, it is 0.70 W/(m K), or 97% as much. Of the heat in those grains, tunnelling aside, half is carried below 31 cm⁻¹ and nine tenths below 169, and the lowest three branches carry 40%. Tunnelling isn't calculated again for the mean values without four-phonon scattering, with one isotope of each element and in grains, but is held at 0.46 W/(m K).", "By the fitted force constants, the lowest optical mode at Γ is 20 cm⁻¹, moving the atoms mostly along b, with 55% of its kinetic energy on Bi, 31% on As and 14% on S; and the lowest mode of the waves that double the cell, at q = (0, 0, 1/2), is 15 cm⁻¹, moving the atoms mostly along b, with 55% of its kinetic energy on Bi, 25% on As and 20% on S. Under 40 cm⁻¹ the fit can be off by tens of cm⁻¹, and can hide a weak instability.", "At 600 K its phonons are strongly damped. Heat then also shifts their frequencies, which is left out, and can change the value by a third or more.", "A separate calculation of its harmonic spectrum, by frozen waves, found no imaginary mode at its own wavevectors.", "The remaining notes are on the crystal's structure and ground state.", "Spin–orbit coupling narrows the gap in r²SCAN+rVV10 little, if at all. In our tests on such compounds of Pb, Bi or Po, that gap was typically 20 to 30% narrower than HSE06's, which may itself be too wide."]}, "run_times": {"this_property": ["Drawing of randomly displaced supercells: 2 s on 4 vCPUs (AMD EPYC).", "r²SCAN+rVV10 single point, 74 runs: from 16 s (60 atoms, 2×2×2 k-mesh) to 70 s (100 atoms, 2×2×2 k-mesh) on 16 vCPUs, summing to 39 min.", "r²SCAN DFPT permittivity and Born charges with their ground state (20 atoms, 48 k-points, 240-point k-mesh for the density and further k-points of its own for the field's response): 2.5 min on 16 vCPUs (AMD EPYC).", "phono3py and FourPhonon, phonon Boltzmann transport with three-phonon scattering and randomly sampled four-phonon processes, after a fit of force constants to given forces (20 atoms, 375 three-phonon q-points): 6.9 min on 16 vCPUs (Intel Xeon).", "Together these used 13 vCPU-hours."]}}